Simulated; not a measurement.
{"formula": "Y5ScMg4", "space_group": "P4/mmm", "property": "surface energy and work function", "of": {"face": "(1 0 1)", "termination": "0.5 Mg (out of YMg), with YMg0.5 (out of YMg) at 0.74 Å, YMg at 1.47 Å and YSc at 2.21 Å beneath it as cut"}, "method": {"name": "r²SCAN on a slab", "program": "dft", "known_error": "In our r²SCAN tests on four faces of Fe and Ni, work functions were 0.25 to 1.0 eV too low, and Fe's mean surface energy matched measurement; other magnets' are untested."}, "notes": ["The slab was started in the crystal's magnetic order, and no other was tried at the face.", "The surface stress is rough: in our test on one face of a metal, it went from 0.8 to 1.9 N/m with the mesh and the thickness.", "The moments are sizes, for each element's outermost atoms, however deep those lie. Each is within a sphere whose radius is about 0.4 of its atom's shortest bond, so a change in that bond at the face changes the value by that alone.", "The cut isn't flat, but goes round some atoms.", "The cut breaks 21.0 Y–Mg (3.29 to 3.32 Å), 6.6 Y–Y (3.75 Å), 5.3 Y–Sc (3.38 Å) and 1.3 Sc–Sc (3.75 Å) bonds per nm², for the two new faces together.", "The slab is bare and stoichiometric. A learned potential (PET-OMat) chose its cut and starting positions, from which r²SCAN relaxed it, with its middle held. A reconstruction may have been missed, and no other thickness was tried.", "The remaining notes are on the crystal's structure and ground state.", "r²SCAN can give a metal moments that are too large, or that the real one lacks, and can choose the wrong order."], "structure": {"cell": {"a": 3.753, "c": 19.921}, "sites": [["Y", "1a", 0, 0, 0], ["Y", "2g", 0, 0, 0.1957], ["Y", "2g", 0, 0, 0.3947], ["Sc", "1d", 0.5, 0.5, 0.5], ["Mg", "2h", 0.5, 0.5, 0.0982], ["Mg", "2h", 0.5, 0.5, 0.2949]], "relaxed_in": "r²SCAN", "starting_structure": "a calculated one from the Alexandria database", "slab": {"atoms": 60, "thickness_A": 11.1, "surface_cell": {"a": 3.75, "b": 40.54, "gamma": 90.0}}}, "values": {"surface_energy_J_per_m2": 1.06, "work_function_eV": 3.23, "tensile_surface_stress_averaged_over_directions_N_per_m": 1.2, "outer_atoms_move_out_from_slab_middle_A": {"Mg": 0.03}, "moment_within_spheres_of_topmost_atoms_μB": {"Sc": 0.21}, "their_moment_within_spheres_in_the_crystal_μB": {"Sc": 0.4}}, "ground_state": {"method": "r²SCAN", "program": "dft", "energy_above_hull_meV_per_atom": 21, "magnetic_order": "antiferromagnetic"}, "notes_on_the_results": {"notes": ["Another cut of this face gives 1.04 J/m²."]}, "run_times": {"this_property": ["The learned potential PET-OMat, first guess at the structure, which DFT may not use (20 atoms): 12 s on 4 vCPUs (AMD EPYC).", "The learned potential PET-OMat, screening and relaxations of candidate slabs, 4 runs: from 24 s (at most 96 atoms, 1 face) to 3.2 min (at most 96 atoms, 11 faces) on 16 vCPUs (Intel Xeon), summing to 5.4 min.", "r²SCAN relaxation in a fixed cell, 8 runs (spin-polarised, cell with vacuum): from 3.5 min (20 atoms, 100 k-points, 4 steps) to 55 min (60 atoms, 10 k-points, 6 steps) on 16 vCPUs (Intel Xeon), summing to 2.1 h.", "r²SCAN single point, 9 runs (spin-polarised): from 81 s (20 atoms, 450 k-points) to 40 min (60 atoms, 30 k-points, cell with vacuum) on 16 vCPUs (Intel Xeon), summing to 1.9 h.", "Together these used 66 vCPU-hours.", "These runs were for 6 cuts of its faces together."]}}